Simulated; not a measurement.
{"material": "Ba₀.₅Ca₀.₅GeO₃/NaNbO₃ on Ba₀.₅Ca₀.₅GeO₃(001)", "family": "junctions of perovskite oxides", "design": {"substrate": "Ba0.5Ca0.5GeO3", "face": "001", "first": "Ba0.5Ca0.5GeO3", "second": "NaNbO3"}, "junction": "Ba₀.₅Ca₀.₅GeO₃/NaNbO₃ on Ba₀.₅Ca₀.₅GeO₃(001)", "structure": "perovskite", "substrate": "Ba₀.₅Ca₀.₅GeO₃", "face": "(001)", "method": {"program": "dft", "version": "0.2.0 for most permittivities and relaxations of superlattices", "settings": "PAW at 520 eV. Each layer is relaxed in r²SCAN as a strained bulk crystal. Its band edges are those of a dielectric-dependent hybrid, which is PBE0 with its share of exact exchange set once to the inverse of the layer's electronic permittivity in r²SCAN. r²SCAN adds the shifts from a finer k-mesh and from spin–orbit coupling. The potentials at the atoms of an r²SCAN superlattice line up the two layers, whose middles are held while the interfaces relax, and the barriers are the mean of its two interfaces'."}, "check_against_measurements": {"summary": "The barrier for holes was compared with five measured junctions (Schafranek et al., 2011; Treske et al., 2015; Baniecki et al., 2017; Kim et al., 2019; Hoffmann et al., 2026), which are too few for a verdict. Two of the five are photoemission values that their authors think 0.3 and 0.4 eV too small, and two more junctions were left out since laboratories disagree. Its mean error was 0.58 eV in a value, more than the measured values' mean size of 0.34 eV, and 0.43 eV in a change between two junctions, which beats predicting no change (0.73 eV) only through one of the five. Two barriers calculated as 1.1 eV were measured as 0.16 and 0.30 eV, and one calculated as −0.54 eV as 0.15 eV. HSE06, which hadn't been chosen beforehand, did better on the same five, with 0.37 eV in a value and 0.16 eV in a change. The barrier for electrons did worse than predicting no change, with a mean error of 1.2 eV on six junctions, whose values were derived from valence offsets and gaps, or from tunnelling fits that their authors call underestimates (Kim et al., 2017 and 2019; Cho et al., 2021). Alloys and the gaps are unchecked.", "properties": {"barrier for holes": {"bar": "missed, with too few cases, an error in a change of 0.43 eV, against a bar of 0.35 and 0.73 for predicting no change, and an error in a value of 0.58 eV, against a bar of 0.17", "least_change_taken_as_resolved": "0.75 eV"}}, "failed": {"barrier for electrons": "an error in a change of 0.83 eV, against a bar of 0.13 and 0.27 for predicting no change"}}, "warnings": "An alloy is one small ordered cell, the interfaces are undoped, and the atoms don't vibrate. Whether a layer could be grown, or would relax its strain, separate or take another structure, is untested. Each bulk layer keeps a centre of inversion, so a ferroelectric is calculated unpolarised. The superlattice's free planes can polarise. In five junctions with a titanate, barring their moves in the plane changed the r²SCAN line-up by up to 0.05 eV. Relaxed in the DFT code's r²SCAN, eleven alloys' lattice constants lay from 0.1% below to 0.8% above the interpolated ones, so an alloy's strains can be out by that much. Two B cations in equal amounts are in rock-salt order, whose gap may be far from a random alloy's. The layers share an AO plane at one interface and a BO₂ plane at the other, and the barriers are the mean of the two. Those planes leave no charge even where the cations' valences differ, so any electron gas is left out.", "definitions": "The barrier for electrons is the second layer's conduction edge less the first's, and that for holes is the first's valence edge less the second's. Of the four methods, the last is the result, and the only one that the check against measurements speaks of. The substrate only sets the lattice in the plane. Strain is positive under tension, against a lattice that in an alloy is interpolated linearly between calculated ones.", "barriers_from_the_first_layer_into_the_second_eV": {"r²SCAN": {"electrons": 0.963, "holes": 0.519}, "HSE06": {"electrons": 1.028, "holes": 0.384}, "dielectric-dependent hybrid": {"electrons": 0.992, "holes": 0.178}, "that hybrid with spin–orbit coupling": {"electrons": 0.964, "holes": 0.179}}, "calculated_alignment": "straddling (type I)", "layers": [{"material": "Ba₀.₅Ca₀.₅GeO₃", "is_an_ordered_model_of_an_alloy": true, "strains_along_the_cell_vectors_in_the_plane_percent": [0.0, 0.0], "principal_strains_in_the_plane_percent": [0.0, 0.0], "strain_along_the_growth_percent": -0.37, "mean_bonds_A": {"Ge–O": 1.912}, "mean_B_O_B_angles_degrees": {"in the plane": 173.9, "across the plane": 172.3}, "electronic_permittivity_r2scan": 4.59, "share_of_exact_exchange": 0.218, "orbitals_of_the_edges_r2scan": {"valence": {"O 2p": 0.999}, "conduction": {"O 2s": 0.203, "O 2p": 0.168, "Ge 4s": 0.624}}, "gap_eV": {"r²SCAN": 1.015, "HSE06": 2.002, "dielectric-dependent hybrid": 2.394, "that hybrid with spin–orbit coupling": 2.394}, "structure_before_relaxing_A": {"symbols": ["O", "O", "O", "O", "O", "O", "O", "O", "O", "O", "O", "O", "Ge", "Ge", "Ge", "Ge", "Ba", "Ca", "Ba", "Ca"], "cell": [[5.406, 0.0, 0.0], [0.0, 5.406, 0.0], [0.0, 0.0, 7.645]], "positions": [[1.21635, 1.48665, -0.191131], [3.91935, 1.21635, 0.191131], [1.48665, 4.18965, -0.191131], [4.18965, 3.91935, 0.191131], [0.270292, 0.0, 1.91125], [2.432708, 2.703, 1.91125], [1.21635, 1.48665, 4.013631], [3.91935, 1.21635, 3.631369], [1.48665, 4.18965, 4.013631], [4.18965, 3.91935, 3.631369], [-0.270292, 0.0, 5.73375], [2.973292, 2.703, 5.73375], [0.0, 0.0, 0.0], [2.703, 2.703, 0.0], [0.0, 0.0, 3.8225], [2.703, 2.703, 3.8225], [2.703, 0.0, 1.91125], [0.0, 2.703, 1.91125], [2.703, 0.0, 5.73375], [0.0, 2.703, 5.73375]]}, "structure_after_relaxing_A": {"symbols": ["O", "O", "O", "O", "O", "O", "O", "O", "O", "O", "O", "O", "Ge", "Ge", "Ge", "Ge", "Ba", "Ca", "Ba", "Ca"], "cell": [[5.406, 0.0, 0.0], [0.0, 5.406, 0.0], [0.0, 0.0, 7.616393]], "positions": [[1.288258, 1.414679, 7.509235], [4.099113, 1.396338, 0.006724], [1.306887, 4.009662, 7.609669], [4.117742, 3.991321, 0.107158], [0.051219, 0.112323, 1.904098], [2.577629, 2.657731, 1.904098], [1.288258, 1.414679, 3.915355], [4.099113, 1.396338, 3.801472], [1.306887, 4.009662, 3.814921], [4.117742, 3.991321, 3.701038], [5.354781, -0.112323, 5.712295], [2.828371, 2.748269, 5.712295], [-0.0, -0.0, 0.0], [2.703, 2.703, 0.0], [-0.0, -0.0, 3.808197], [2.703, 2.703, 3.808197], [2.705642, -0.002765, 1.904098], [0.025313, 2.67775, 1.904098], [2.700358, 0.002765, 5.712295], [-0.025313, 2.72825, 5.712295]]}}, {"material": "NaNbO₃", "is_an_ordered_model_of_an_alloy": false, "strains_along_the_cell_vectors_in_the_plane_percent": [-1.57, -1.57], "principal_strains_in_the_plane_percent": [-1.57, -1.57], "strain_along_the_growth_percent": 0.89, "mean_bonds_A": {"Nb–O": 1.976}, "mean_B_O_B_angles_degrees": {"in the plane": 152.2, "across the plane": 159.5}, "electronic_permittivity_r2scan": 5.56, "share_of_exact_exchange": 0.18, "orbitals_of_the_edges_r2scan": {"valence": {"O 2p": 0.995}, "conduction": {"O 2p": 0.021, "Nb 4d": 0.979}}, "gap_eV": {"r²SCAN": 2.497, "HSE06": 3.414, "dielectric-dependent hybrid": 3.563, "that hybrid with spin–orbit coupling": 3.537}, "structure_before_relaxing_A": {"symbols": ["O", "O", "O", "O", "O", "O", "O", "O", "O", "O", "O", "O", "Nb", "Nb", "Nb", "Nb", "Na", "Na", "Na", "Na"], "cell": [[5.406, 0.0, 0.0], [0.0, 5.406, 0.0], [0.0, 0.0, 7.840901]], "positions": [[1.21635, 1.48665, -0.196019], [3.91935, 1.21635, 0.196019], [1.48665, 4.18965, -0.196019], [4.18965, 3.91935, 0.196019], [0.270305, 0.0, 1.960225], [2.432695, 2.703, 1.960225], [1.21635, 1.48665, 4.11647], [3.91935, 1.21635, 3.724432], [1.48665, 4.18965, 4.11647], [4.18965, 3.91935, 3.724432], [-0.270305, 0.0, 5.880676], [2.973305, 2.703, 5.880676], [0.0, 0.0, 0.0], [2.703, 2.703, 0.0], [0.0, 0.0, 3.920451], [2.703, 2.703, 3.920451], [2.703, 0.0, 1.960225], [0.0, 2.703, 1.960225], [2.703, 0.0, 5.880676], [0.0, 2.703, 5.880676]]}, "structure_after_relaxing_A": {"symbols": ["O", "O", "O", "O", "O", "O", "O", "O", "O", "O", "O", "O", "Nb", "Nb", "Nb", "Nb", "Na", "Na", "Na", "Na"], "cell": [[5.406, 0.0, 0.0], [0.0, 5.406, 0.0], [0.0, 0.0, 7.835763]], "positions": [[1.068566, 1.631773, 7.580101], [3.771566, 1.071227, 0.255662], [1.634434, 4.334773, 7.580101], [4.337434, 3.774227, 0.255662], [0.34368, 0.087685, 1.958941], [2.35932, 2.790685, 1.958941], [1.068566, 1.631773, 4.173543], [3.771566, 1.071227, 3.66222], [1.634434, 4.334773, 4.173543], [4.337434, 3.774227, 3.66222], [5.06232, -0.087685, 5.876822], [3.04668, 2.615315, 5.876822], [0.0, 0.0, 0.0], [2.703, 2.703, 0.0], [0.0, 0.0, 3.917881], [2.703, 2.703, 3.917881], [2.702019, -0.146975, 1.958941], [0.000981, 2.556025, 1.958941], [2.703981, 0.146975, 5.876822], [-0.000981, 2.849975, 5.876822]]}}], "superlattice": {"thicknesses_A": {"Ba₀.₅Ca₀.₅GeO₃": 20.9, "NaNbO₃": 25.5}, "atoms_held": [1, 3, 6, 8, 11, 14, 17, 20, 23, 26, 29, 31, 34, 36, 39, 42, 45, 48, 51, 53, 56, 59, 63, 66, 70, 73, 76, 79, 82, 85, 89, 92, 95, 98, 102, 105, 108, 111, 115, 118], "structure_before_relaxing_A": {"symbols": ["O", "O", "O", "O", "O", "O", "O", "O", "O", "O", "O", "O", "O", "O", "O", "O", "O", "O", "O", "O", "O", "O", "O", "O", "O", "O", "O", "O", "O", "O", "O", "O", "O", "Ge", "Ge", "Ge", "Ge", "Ge", "Ge", "Ge", "Ge", "Ge", "Ge", "Ge", "Ba", "Ba", "Ba", "Ca", "Ca", "Ca", "Ba", "Ba", "Ca", "Ca", "Ca", "O", "O", "O", "O", "O", "O", "O", "O", "O", "O", "O", "O", "O", "O", "O", "O", "O", "O", "O", "O", "O", "O", "O", "O", "O", "O", "O", "O", "O", "O", "O", "O", "O", "O", "O", "O", "O", "O", "O", "Nb", "Nb", "Nb", "Nb", "Nb", "Nb", "Nb", "Nb", "Nb", "Nb", "Nb", "Nb", "Nb", "Na", "Na", "Na", "Na", "Na", "Na", "Na", "Na", "Na", "Na", "Na", "Na", "Na"], "cell": [[5.406, 0.0, 0.0], [0.0, 5.406, 0.0], [0.0, 0.0, 46.41131]], "positions": [[1.288258, 1.414679, 46.304152], [1.288258, 1.414679, 7.509235], [1.288258, 1.414679, 15.125628], [4.099113, 1.396338, 7.623117], [4.099113, 1.396338, 15.23951], [1.306887, 4.009662, 46.404586], [1.306887, 4.009662, 7.609669], [1.306887, 4.009662, 15.226062], [4.117742, 3.991321, 7.723551], [4.117742, 3.991321, 15.339944], [0.051219, 0.112323, 1.904098], [0.051219, 0.112323, 9.520491], [0.051219, 0.112323, 17.136884], [2.577629, 2.657731, 1.904098], [2.577629, 2.657731, 9.520491], [2.577629, 2.657731, 17.136884], [1.288258, 1.414679, 3.915355], [1.288258, 1.414679, 11.531748], [1.288258, 1.414679, 19.148141], [4.099113, 1.396338, 3.801472], [4.099113, 1.396338, 11.417865], [4.099113, 1.396338, 19.034258], [1.306887, 4.009662, 3.814921], [1.306887, 4.009662, 11.431314], [1.306887, 4.009662, 19.047707], [4.117742, 3.991321, 3.701038], [4.117742, 3.991321, 11.317431], [4.117742, 3.991321, 18.933824], [5.354781, 5.293677, 5.712295], [5.354781, 5.293677, 13.328688], [2.828371, 2.748269, 5.712295], [2.828371, 2.748269, 13.328688], [2.828371, 2.748269, 20.945081], [-0.0, -0.0, -0.0], [-0.0, -0.0, 7.616393], [-0.0, -0.0, 15.232786], [2.703, 2.703, 7.616393], [2.703, 2.703, 15.232786], [-0.0, -0.0, 3.808197], [-0.0, -0.0, 11.42459], [-0.0, -0.0, 19.040983], [2.703, 2.703, 3.808197], [2.703, 2.703, 11.42459], [2.703, 2.703, 19.040983], [2.705642, 5.403235, 1.904098], [2.705642, 5.403235, 9.520491], [2.705642, 5.403235, 17.136884], [0.025313, 2.67775, 1.904098], [0.025313, 2.67775, 9.520491], [0.025313, 2.67775, 17.136884], [2.700358, 0.002765, 5.712295], [2.700358, 0.002765, 13.328688], [5.380687, 2.72825, 5.712295], [5.380687, 2.72825, 13.328688], [5.380687, 2.72825, 20.945081], [1.068566, 1.631773, 22.64836], [1.068566, 1.631773, 30.484123], [1.068566, 1.631773, 38.319886], [3.771566, 1.071227, 23.159684], [3.771566, 1.071227, 30.995447], [3.771566, 1.071227, 38.83121], [3.771566, 1.071227, 0.255662], [1.634434, 4.334773, 22.64836], [1.634434, 4.334773, 30.484123], [1.634434, 4.334773, 38.319886], [4.337434, 3.774227, 23.159684], [4.337434, 3.774227, 30.995447], [4.337434, 3.774227, 38.83121], [4.337434, 3.774227, 0.255662], [0.34368, 0.087685, 24.862963], [0.34368, 0.087685, 32.698726], [0.34368, 0.087685, 40.534489], [2.35932, 2.790685, 24.862963], [2.35932, 2.790685, 32.698726], [2.35932, 2.790685, 40.534489], [1.068566, 1.631773, 27.077565], [1.068566, 1.631773, 34.913328], [1.068566, 1.631773, 42.749091], [3.771566, 1.071227, 26.566242], [3.771566, 1.071227, 34.402005], [3.771566, 1.071227, 42.237768], [1.634434, 4.334773, 27.077565], [1.634434, 4.334773, 34.913328], [1.634434, 4.334773, 42.749091], [4.337434, 3.774227, 26.566242], [4.337434, 3.774227, 34.402005], [4.337434, 3.774227, 42.237768], [5.06232, 5.318315, 20.945081], [5.06232, 5.318315, 28.780844], [5.06232, 5.318315, 36.616607], [5.06232, 5.318315, 44.45237], [3.04668, 2.615315, 28.780844], [3.04668, 2.615315, 36.616607], [3.04668, 2.615315, 44.45237], [-0.0, -0.0, 22.904022], [-0.0, -0.0, 30.739785], [-0.0, -0.0, 38.575548], [2.703, 2.703, 22.904022], [2.703, 2.703, 30.739785], [2.703, 2.703, 38.575548], [2.703, 2.703, 0.0], [-0.0, -0.0, 26.821903], [-0.0, -0.0, 34.657666], [-0.0, -0.0, 42.493429], [2.703, 2.703, 26.821903], [2.703, 2.703, 34.657666], [2.703, 2.703, 42.493429], [2.702019, 5.259025, 24.862963], [2.702019, 5.259025, 32.698726], [2.702019, 5.259025, 40.534489], [0.000981, 2.556025, 24.862963], [0.000981, 2.556025, 32.698726], [0.000981, 2.556025, 40.534489], [2.703981, 0.146975, 20.945081], [2.703981, 0.146975, 28.780844], [2.703981, 0.146975, 36.616607], [2.703981, 0.146975, 44.45237], [5.405019, 2.849975, 28.780844], [5.405019, 2.849975, 36.616607], [5.405019, 2.849975, 44.45237]]}, "structure_after_relaxing_A": {"symbols": ["O", "O", "O", "O", "O", "O", "O", "O", "O", "O", "O", "O", "O", "O", "O", "O", "O", "O", "O", "O", "O", "O", "O", "O", "O", "O", "O", "O", "O", "O", "O", "O", "O", "Ge", "Ge", "Ge", "Ge", "Ge", "Ge", "Ge", "Ge", "Ge", "Ge", "Ge", "Ba", "Ba", "Ba", "Ca", "Ca", "Ca", "Ba", "Ba", "Ca", "Ca", "Ca", "O", "O", "O", "O", "O", "O", "O", "O", "O", "O", "O", "O", "O", "O", "O", "O", "O", "O", "O", "O", "O", "O", "O", "O", "O", "O", "O", "O", "O", "O", "O", "O", "O", "O", "O", "O", "O", "O", "O", "Nb", "Nb", "Nb", "Nb", "Nb", "Nb", "Nb", "Nb", "Nb", "Nb", "Nb", "Nb", "Nb", "Na", "Na", "Na", "Na", "Na", "Na", "Na", "Na", "Na", "Na", "Na", "Na", "Na"], "cell": [[5.406, 0.0, 0.0], [0.0, 5.406, 0.0], [0.0, 0.0, 46.41131]], "positions": [[1.244237, 1.397151, 46.239158], [1.288258, 1.414679, 7.509235], [1.275487, 1.415146, 15.114169], [4.099113, 1.396338, 7.623117], [4.087456, 1.387896, 15.281399], [1.432389, 4.167259, 46.277066], [1.306887, 4.009662, 7.609669], [1.306889, 4.008826, 15.199429], [4.117742, 3.991321, 7.723551], [4.114158, 3.979809, 15.356555], [0.086942, 0.135518, 1.924529], [0.051219, 0.112323, 9.520491], [0.101321, 0.070976, 17.143159], [2.555966, 2.652997, 1.961265], [2.577629, 2.657731, 9.520491], [2.486958, 2.664962, 17.152818], [1.284994, 1.411735, 3.955767], [1.288258, 1.414679, 11.531748], [1.355449, 1.35186, 19.253856], [4.10256, 1.400657, 3.80933], [4.099113, 1.396338, 11.417865], [4.145901, 1.415445, 18.949461], [1.294735, 3.999385, 3.844169], [1.306887, 4.009662, 11.431314], [1.347274, 4.016554, 19.205887], [4.11429, 3.991143, 3.710586], [4.117742, 3.991321, 11.317431], [4.149905, 3.969179, 18.89096], [5.348181, 5.288891, 5.722285], [5.354781, 5.293677, 13.328688], [2.839181, 2.748365, 5.723528], [2.828371, 2.748269, 13.328688], [2.957298, 2.698195, 20.930728], [0.001023, -0.024246, -0.079053], [0.0, 0.0, 7.616393], [0.004542, -0.008326, 15.242337], [2.703, 2.703, 7.616393], [2.687063, 2.699349, 15.242505], [0.005314, -0.003007, 3.815018], [0.0, 0.0, 11.42459], [0.007323, -0.008344, 19.058927], [2.6929, 2.697077, 3.836185], [2.703, 2.703, 11.42459], [2.718071, 2.688068, 19.060867], [2.713995, 5.38793, 1.925265], [2.705642, 5.403235, 9.520491], [2.713589, 5.39365, 17.180294], [0.014559, 2.647501, 2.055602], [0.025313, 2.67775, 9.520491], [0.005868, 2.670978, 17.089252], [2.701538, 0.000431, 5.723041], [2.700358, 0.002765, 13.328688], [5.376024, 2.729572, 5.748193], [5.380687, 2.72825, 13.328688], [5.367829, 2.705232, 20.675995], [0.992544, 1.735533, 22.635911], [1.068566, 1.631773, 30.484123], [1.061365, 1.624941, 38.298939], [3.756908, 1.094209, 23.109106], [3.771566, 1.071227, 30.995447], [3.737075, 1.048545, 38.813313], [4.028837, 1.229558, -0.000146], [1.684658, 4.416025, 22.692794], [1.634434, 4.334773, 30.484123], [1.615895, 4.311942, 38.322783], [4.364632, 3.778155, 23.065785], [4.337434, 3.774227, 30.995447], [4.331224, 3.756258, 38.839316], [4.252055, 3.929675, 0.202904], [0.320285, 0.111486, 24.838436], [0.34368, 0.087685, 32.698726], [0.316925, 0.12882, 40.527576], [2.387881, 2.798356, 24.842691], [2.35932, 2.790685, 32.698726], [2.340124, 2.767665, 40.51478], [1.080652, 1.642157, 27.059554], [1.068566, 1.631773, 34.913328], [1.04015, 1.694294, 42.746297], [3.784539, 1.081, 26.563333], [3.771566, 1.071227, 34.402005], [3.7806, 1.115518, 42.297872], [1.669494, 4.369899, 27.04246], [1.634434, 4.334773, 34.913328], [1.689696, 4.411011, 42.644867], [4.371883, 3.757358, 26.557854], [4.337434, 3.774227, 34.402005], [4.331474, 3.816117, 42.211646], [5.167789, 5.353101, 20.923447], [5.07743, 5.322858, 28.769587], [5.06232, 5.318315, 36.616607], [5.180682, 5.281119, 44.468188], [3.040284, 2.625578, 28.774205], [3.04668, 2.615315, 36.616607], [2.973507, 2.773563, 44.413752], [0.038638, -0.063848, 22.871481], [0.0, 0.0, 30.739785], [0.005463, 0.06417, 38.601908], [2.676293, 2.636958, 22.879193], [2.703, 2.703, 30.739785], [2.738072, 2.748351, 38.538406], [2.725812, 2.68956, -0.126863], [-0.075508, -0.027375, 26.791703], [0.0, 0.0, 34.657666], [0.022509, -0.084335, 42.549373], [2.622879, 2.720467, 26.82548], [2.703, 2.703, 34.657666], [2.649489, 2.63725, 42.40744], [2.683273, 5.264386, 24.841721], [2.702019, 5.259025, 32.698726], [2.714349, 5.260397, 40.551474], [-0.039921, 2.523093, 24.826695], [0.000981, 2.556025, 32.698726], [-0.010454, 2.552205, 40.5467], [2.728118, -0.016102, 20.768352], [2.68358, 0.159985, 28.779142], [2.703981, 0.146975, 36.616607], [2.730198, 0.015701, 44.485964], [5.374356, 2.826808, 28.778946], [5.405019, 2.849975, 36.616607], [5.374801, 2.719562, 44.571961]]}}, "run_times": ["r²SCAN relaxation of a strained layer in the DFT code, 4 runs (20 atoms): 25 to 50 s each on 16 vCPUs (AMD EPYC, Intel Xeon).", "r²SCAN bands and permittivity of a strained layer in the DFT code, 2 runs (20 atoms): 72 to 78 s each on 16 vCPUs (AMD EPYC, Intel Xeon).", "r²SCAN, HSE06, dielectric-dependent hybrid and spin–orbit levels of a strained layer in the DFT code, 2 runs (20 atoms): 105 to 131 s each on 16 vCPUs (AMD EPYC, Intel Xeon).", "r²SCAN relaxation of the superlattice (120 atoms): 381 s on 16 vCPUs (Intel Xeon)."]}